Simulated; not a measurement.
{"formula": "ZrMoSi", "space_group": "Pmmn", "property": "Bader charges", "method": {"name": "r²SCAN, with Bader's analysis of the density", "program": "our DFT code", "known_error": "In our tests on over 100 crystals, our DFT code's and VASP's mean charges of an element differed by 0.01 e in the median, and by about 0.3 e at most, in perchlorates, where our DFT code's match a calculation with all the electrons."}, "notes": ["A Bader charge is not an oxidation state: in a salt it's usually smaller, and in an alloy it also counts how the atoms share the space.", "Our own script averages the atoms' charges, and gives any maximum of the density on a bond between two like atoms of a non-metal or metalloid to those atoms.", "Electrons between the atoms, as in an electride, count as an atom's unless the density has a maximum there."], "caution": "The crystal's structure or ground state is in some doubt; see the notes after the results.", "structure": {"origin_choice": 2, "cell": {"a": 3.459, "b": 4.083, "c": 7.243}, "sites": [["Zr", "2a", 0.25, 0.25, 0.1445], ["Mo", "2b", 0.25, 0.75, 0.5074], ["Si", "2a", 0.25, 0.25, 0.7559]], "relaxed_in": "r²SCAN", "starting_structure": "a calculated one from the Alexandria database"}, "values": {"mean_charges_e": {"Zr": 1.35, "Mo": 0.04, "Si": -1.39}, "mean_basin_volumes_Å3": {"Zr": 15.2, "Mo": 16.1, "Si": 19.9}}, "ground_state": {"method": "r²SCAN", "program": "our DFT code", "energy_above_hull_meV_per_atom": 77, "magnetic_order": "none"}, "notes_on_the_results": {"notes": ["The remaining notes are on the crystal's structure and ground state.", "The crystal lies 77 meV per atom above another structure of this formula, one from the Materials Project in space group Pnma."]}, "run_times": {"this_property": ["Our DFT code, r²SCAN single point with Bader charges (6 atoms, 880 k-points): 40 s on 4 vCPUs (Intel Xeon)."]}}